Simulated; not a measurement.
{"formula": "MgGeF6", "space_group": "R-3", "property": "band gap", "method": {"name": "HSE06, without phonons or spin–orbit coupling, but for the values that name the coupling", "program": "dft"}, "values": {"band_gap_eV": 8.73, "gap_type": "direct", "valence_top_at": "Γ", "conduction_bottom_at": "Γ", "least_direct_gap_eV": 8.73, "band_gap_with_spin_orbit_eV": 8.72}, "structure": {"cell": {"a": 5.01, "c": 13.119}, "sites": [["Mg", "3a", 0, 0, 0], ["Ge", "3b", 0, 0, 0.5], ["F", "18f", 0.0183, 0.4027, 0.2458]], "relaxed_in": "r²SCAN", "starting_structure": "a calculated one, made by putting other elements into a structure from the Materials Project or the Crystallography Open Database and relaxing it with the learned potential PET-OMat"}, "ground_state": {"method": "r²SCAN", "program": "dft", "energy_above_hull_meV_per_atom": 0, "band_gap_eV": 7.2, "magnetic_order": "none"}, "notes_on_the_results": {"notes": ["The gap with spin–orbit coupling is HSE06's, less the 0.01 eV that the coupling takes from the gap in r²SCAN on this structure."], "on_the_method": {"known_error": "In our tests on 19 halides to which it gave over 6 eV, HSE06 was 2 eV narrower than the measured gap on average."}}, "run_times": {"this_property": ["HSE06 single point (8 atoms, 4×4×4 k-mesh): 6 s on 16 vCPUs (AMD EPYC).", "r²SCAN+SOC single point with band energies (8 atoms, 98 k-points, with a search for the band edges over many further k-points): 7 s on 16 vCPUs (AMD EPYC).", "Together these used 3.5 vCPU-minutes.", "Of these, the runs added for a study of the band edges with spin–orbit coupling (methods run: r²SCAN+SOC) used 1.9 vCPU-minutes.", "A calculation may also rest on runs that weren't added for it."]}}